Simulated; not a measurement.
{"formula": "CoPt5Sb", "space_group": "P4/mmm", "property": "Bader charges", "method": {"name": "r²SCAN, with Bader's analysis of the density", "program": "our DFT code", "known_error": "In our tests on over 100 crystals, our DFT code's and VASP's mean charges of an element differed by 0.01 e in the median, and by about 0.3 e at most, in perchlorates, where our DFT code's match a calculation with all the electrons."}, "notes": ["Sites are numbered by element in the order of the structure's list, and are given only where an element's atoms differ by 0.05 e or more.", "A Bader charge is not an oxidation state: in a salt it's usually smaller, and in an alloy it also counts how the atoms share the space.", "Our own script averages the atoms' charges, and gives any maximum of the density on a bond between two like atoms of a non-metal or metalloid to those atoms.", "Electrons between the atoms, as in an electride, count as an atom's unless the density has a maximum there.", "The values leave out spin–orbit coupling.", "The remaining notes are on the crystal's structure and ground state.", "r²SCAN puts the magnetic metals Cr, Fe and Co too low in energy beside many of their compounds, so one that has been made can seem unstable, most of all where that element is among its competing phases.", "r²SCAN can give a metal moments that are too large, or that the real one lacks, and can choose the wrong order."], "values": {"mean_charges_e": {"Co": 0.83, "Pt": -0.35, "Sb": 0.94}, "charges_of_unlike_sites_e": {"Pt1": -0.28, "Pt2": -0.37}, "mean_basin_volumes_Å3": {"Co": 9.9, "Pt": 17.9, "Sb": 16.9}}, "structure": {"cell": {"a": 3.905, "c": 7.613}, "sites": [["Co", "1a", 0, 0, 0], ["Pt", "1c", 0.5, 0.5, 0], ["Pt", "4i", 0, 0.5, 0.2548], ["Sb", "1d", 0.5, 0.5, 0.5]], "relaxed_in": "r²SCAN", "starting_structure": "a calculated one from the Alexandria database"}, "ground_state": {"method": "r²SCAN", "program": "our DFT code", "energy_above_hull_meV_per_atom": 4, "magnetic_order": "antiferromagnetic"}, "run_times": {"this_property": ["Our DFT code, r²SCAN single point with Bader charges (14 atoms, 400 k-points, spin-polarised): 48 s on 16 vCPUs (AMD EPYC)."]}}